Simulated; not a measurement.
{"what": "The least recoil energy that knocks Cl off a surface, as in sputtering and in the ion step of plasma atomic layer etching", "surface": "Si(110), with one H on each top Si atom, then modified (added HCl: 4 in the cell, or 3.2 per nm²)", "kick": "It's given to the Cl atom, along the outward normal.", "series": "Other records change the material, its ending, the modifier, its coverage, the kicked atoms or the angle.", "method": "Born–Oppenheimer molecular dynamics in plane-wave PAW DFT, with r²SCAN in VASP, a cutoff of 400 eV and no dipole correction. It has a shifted 2×2 mesh, Gaussian smearing of 0.08 eV, whose free energy it follows, and the PAW files Cl, H and Si.", "search": "The kicked atoms are given one common velocity, and the rest start still, at 0 K. Velocity Verlet moves them on VASP's forces, with no thermostat and a time step that keeps each move under about 0.1 Å. As bonds stretch, the electrons are solved again from spin-polarised starts, and a lower state is taken. A trial near the threshold then goes back to about where that state became the lower. The energy that it still gains is added to the outward motion of the kicked atoms and their ligands. A trial ends once the leading atom has turned back, or has come clear, with whatever it carries, by 2.5 Å more than the covalent radii's sum and at least 4 Å, or by 0.8 Å less once it's over the whole slab and pulled by under 0.2 eV/Å. One that does neither in 1.6 ps or 700 steps, or that nears the slab's next image, counts as not leaving. One that is clear counts as leaving if it has energy to spare. That is its kinetic energy along the normal, less the binding that remains and the numerical drift of the total energy, of which a hot molecule, or one with atoms that weren't kicked, is charged only its rise's share. The binding comes from the slab and the fragment calculated apart, each neutral and as it stands. Kicks are tried until one that takes it off and one that doesn't lie within 6%. That assumes that a stronger kick never does less, which can fail where the atom runs into others or can take them with it. Where that seemed likely, a weaker kick was tried too.", "limits": "This is one site and one direction, and counts only the first flight. What leaves is taken to be neutral, and the electrons stay in their lowest state that was found. Their total spin is free to change, which a real flight may be too quick for, and would then cost more. There are no vibrations, which would spread the threshold, and no spin–orbit coupling, which would lower it for a heavy open-shell atom. It isn't the ion energy at which sputtering begins, since an ion passes on only part of its energy, and that has to be turned outwards.", "check_against_measurements": "Three thresholds in r²SCAN were checked against electron-beam damage. A threshold's largest part is the energy to free an atom, which was checked by 24 elements' cohesive energies, without zero-point or spin–orbit terms. In r²SCAN those are a mean of 0.36 eV (6%) off, and the differences between elements 0.51 eV (25%), of which 94% have the right sign. The three thresholds meet the marks that were set beforehand, but those differences miss theirs, of 20%, so a comparison between elemental solids is rough. Its bonds to other elements weren't checked.", "slab": "Cl₄H₂₈Si₆₀, over 125 Å². The slab was cut from the bulk crystal, with 5 atomic layers and an H-capped back. The lowest layer and its H are held. The modified layer is the lowest, in r²SCAN+rVV10 in our DFT code, of those that learned potentials proposed after 7,637 trial structures. A plasma leaves a layer that is less ordered, and often thicker. Its lattice is r²SCAN+rVV10's, from our DFT code. Its free atoms were relaxed in r²SCAN in VASP, to a largest force of 0.04 eV/Å.", "threshold_in_r²SCAN": {"eV": 5.3, "between_eV": [5.027, 5.304], "found": "where the spare energy vanishes, by interpolation", "the_Cl_leaves_just_above_it_as": "Cl₂(SiH)"}, "the_kicked_atoms": {"about": "In r²SCAN, before the kick. Bonds are judged by distance, up to 1.25 times the covalent radii's sum, but none is counted between a compound's cations, and only one for an H on a non-metal. Bader's charges scatter by about 0.1 e between like atoms, and divide a bond between the host's own atoms unreliably.", "kicked_mass_Da": 35.5, "depth_of_the_Cl_under_the_highest_atom_Å": 0.0, "bonds_to_the_rest_Å": {"Cl–Si": [2.05]}, "Bader_charges_e": {"the_kicked_Cl": -0.74, "mean_of_the_atoms_that_hold_it": {"Si": 1.87}}, "the_slab's_gap_on_these_k_points_eV": 2.14}, "frozen_removal_energy": {"about": "The energy to take the kicked atoms far away with every atom frozen, theirs and the slab's, as single points on the r²SCAN structure. The slab and the free atoms are each neutral, and each the lowest that a few starting spins led to. The other methods start from r²SCAN's electronic states, and only rVV10 has long-range dispersion. Nothing relaxes, so it's more than a desorption energy.", "eV": {"r²SCAN": 4.49, "r²SCAN+rVV10": 4.58, "PBEsol": 4.76, "RPBE": 4.21, "HSE06": 4.49}, "the_methods": "agree that it costs energy", "spread_eV": 0.55, "spread_%_of_r²SCAN's": 12.3, "moments_in_r²SCAN_μB": {"free Cl": 1, "the slab that is left": 1.0}}, "trials_in_r²SCAN": [{"kick_eV": 4.273, "outcome": "the Cl turned back", "after_fs": 147, "steps_calculated": 68, "highest_rise_Å": 1.99, "drift_of_the_total_energy_%_of_the_kick": 1.9}, {"kick_eV": 4.765, "outcome": "the Cl turned back", "after_fs": 172, "steps_calculated": 84, "highest_rise_Å": 2.24, "gained_by_changes_of_spin_state_eV": 0.04, "drift_of_the_total_energy_%_of_the_kick": 2.0}, {"kick_eV": 5.027, "outcome": "Cl₂(SiH) comes clear, but would fall back", "after_fs": 638, "steps_calculated": 351, "highest_rise_Å": 2.81, "kinetic_energy_along_the_normal_eV": 0.0, "binding_that_remains_eV": 0.07, "spare_eV": -0.08, "gained_by_changes_of_spin_state_eV": 0.02, "drift_of_the_total_energy_%_of_the_kick": 3.1}, {"kick_eV": 5.304, "outcome": "Cl₂(SiH) leaves", "after_fs": 503, "steps_calculated": 281, "highest_rise_Å": 3.18, "kinetic_energy_along_the_normal_eV": 0.04, "binding_that_remains_eV": 0.03, "spare_eV": 0.0, "gained_by_changes_of_spin_state_eV": 0.02, "drift_of_the_total_energy_%_of_the_kick": 2.2}, {"kick_eV": 6.24, "outcome": "Cl comes clear, but would fall back", "after_fs": 124, "steps_calculated": 70, "highest_rise_Å": 3.52, "kinetic_energy_along_the_normal_eV": 0.24, "binding_that_remains_eV": 0.37, "spare_eV": -0.16, "gained_by_changes_of_spin_state_eV": 0.04, "drift_of_the_total_energy_%_of_the_kick": 0.5}, {"kick_eV": 6.583, "outcome": "Cl leaves", "after_fs": 99, "steps_calculated": 51, "highest_rise_Å": 3.53, "kinetic_energy_along_the_normal_eV": 0.88, "binding_that_remains_eV": 0.37, "spare_eV": 0.48, "gained_by_changes_of_spin_state_eV": 0.04, "drift_of_the_total_energy_%_of_the_kick": 0.5}], "the_slowest_flight_that_left": {"about": "In r²SCAN, after the kick of 5.304 eV. The rise, the kinetic energy and the pull are along the normal, for the centre of mass of the kicked atoms with any ligands that hung on them, less any that have broken away. Their moment is that within the PAW spheres, which hold only part of it.", "columns": ["fs", "rise_Å", "kinetic_energy_eV", "the_cell's_potential_energy_eV", "pull_back_eV_per_Å", "moment_μB"], "rows": [[9.88, 0.52, 4.55, 0.7, 2.33, 0.0], [21.43, 1.05, 3.22, 1.73, 2.56, 0.0], [34.54, 1.54, 2.0, 2.55, 2.38, 0.0], [52.14, 2.02, 0.89, 3.34, 2.25, 0.0], [159.94, 2.5, 0.03, 4.8, 1.12, 0.07], [222.37, 3.01, 0.48, 3.99, 2.72, 0.09]], "as_Cl₂(SiH)_comes_clear": {"angle_from_the_normal_deg": 19, "kinetic_energy_of_its_sideways_motion_eV": 0.01, "kinetic_energy_of_its_rotation_and_vibration_eV": 1.0, "kinetic_energy_of_the_slab_eV": 0.54, "largest_move_of_an_atom_of_the_slab_Å": 1.74}}, "least_energy_of_a_particle_that_could_give_the_kick": {"about": "By the kinematics of one elastic head-on collision, from the r²SCAN threshold. They hold only for one direct hit from behind the atom, as by an electron that has crossed a thin foil, and aren't thresholds for a plasma's ions.", "an_ion_eV": {"He": 14.5, "Ne": 5.74, "Ar": 5.32, "Kr": 6.35, "Xe": 7.92}, "an_electron_keV": 79.5}, "tests_of_the_method": {"The frozen removal energy in r²SCAN on a Γ-centred 3×3 mesh": {"eV": 4.49, "difference_eV": 0.0, "difference_%": 0.0}}, "structure": {"about": "In Å, with atoms counted from 0.", "cell": [[11.531, 0.0, 0.0], [0.0, 10.872, 0.0], [0.0, 0.0, 26.5]], "symbols": ["Si", "Si", "Si", "Si", "Si", "Si", "Si", "Si", "Si", "Si", "Si", "Si", "H", "H", "H", "H", "H", "H", "H", "H", "H", "H", "H", "H", "Si", "Si", "Si", "Si", "Si", "Si", "Si", "Si", "Si", "Si", "Si", "Si", "Si", "Si", "H", "H", "Si", "Si", "Si", "Si", "Si", "Si", "Si", "Si", "Si", "Si", "Si", "Si", "Si", "Si", "Si", "Cl", "H", "Si", "Si", "Si", "Si", "Si", "Si", "Si", "Si", "Si", "Si", "H", "H", "H", "Cl", "H", "H", "Si", "Si", "Si", "Si", "Si", "Si", "Si", "Si", "Si", "H", "H", "H", "Cl", "H", "H", "H", "H", "H", "Cl"], "positions": [[9.609, 4.077, 3.214], [9.609, 9.513, 3.214], [1.922, 4.077, 3.214], [1.922, 9.513, 3.214], [5.766, 4.077, 3.214], [5.766, 9.513, 3.214], [7.687, 0.0, 3.214], [7.687, 5.436, 3.214], [0.0, 0.0, 3.214], [0.0, 5.436, 3.214], [3.844, 0.0, 3.214], [3.844, 5.436, 3.214], [9.609, 3.203, 2.0], [9.609, 8.639, 2.0], [1.922, 3.203, 2.0], [1.922, 8.639, 2.0], [5.766, 3.203, 2.0], [5.766, 8.639, 2.0], [7.687, 0.874, 2.0], [7.687, 6.31, 2.0], [0.0, 0.874, 2.0], [0.0, 6.31, 2.0], [3.844, 0.874, 2.0], [3.844, 6.31, 2.0], [0.0, 6.802, 5.12], [3.849, 6.795, 5.125], [7.683, 6.793, 5.127], [9.607, 2.714, 5.12], [1.927, 2.72, 5.133], [5.764, 2.723, 5.142], [1.918, 9.537, 7.043], [9.614, 9.503, 7.036], [-0.004, 5.439, 7.03], [3.846, 5.448, 7.05], [7.69, 5.419, 7.037], [0.022, 1.352, 8.946], [1.701, 3.876, 11.036], [-0.002, 10.877, 10.866], [1.218, 2.85, 11.997], [2.957, 4.434, 11.575], [0.0, 12.237, 5.12], [3.849, 12.231, 5.125], [7.683, 12.228, 5.127], [9.607, 8.15, 5.12], [1.927, 8.156, 5.133], [5.764, 8.159, 5.142], [1.918, 14.973, 7.043], [5.764, 14.943, 7.084], [9.614, 14.938, 7.036], [-0.004, 10.875, 7.029], [7.69, 10.855, 7.037], [7.703, 6.767, 8.954], [0.022, 6.788, 8.946], [1.903, 13.641, 8.969], [9.624, 13.563, 8.942], [4.069, 12.659, 13.028], [-0.098, 11.717, 12.092], [5.764, 9.508, 7.084], [3.806, 1.42, 8.931], [7.702, 1.331, 8.954], [1.904, 8.205, 8.97], [5.782, 8.126, 9.014], [9.624, 8.127, 8.942], [5.945, 3.981, 10.979], [9.662, 4.057, 10.835], [5.798, 8.328, 13.046], [7.778, 10.833, 10.855], [4.753, 4.842, 11.102], [6.88, 7.444, 13.504], [3.686, 6.01, 10.141], [5.637, 9.79, 14.475], [7.833, 11.693, 12.067], [9.657, 3.203, 12.059], [3.846, 10.883, 7.05], [3.806, 6.855, 8.931], [5.782, 13.562, 9.014], [5.944, 9.417, 10.978], [9.662, 9.493, 10.834], [1.701, 9.312, 11.037], [5.8, 13.765, 13.046], [7.779, 16.269, 10.855], [-0.002, 16.313, 10.866], [3.685, 11.447, 10.142], [7.834, 17.129, 12.067], [4.753, 10.278, 11.1], [4.068, 7.219, 13.025], [-0.097, 6.281, 12.093], [2.956, 9.87, 11.576], [1.217, 8.286, 11.997], [6.881, 12.879, 13.503], [9.657, 8.638, 12.059], [5.644, 15.227, 14.475]], "held_atoms": [0, 1, 2, 3, 4, 5, 6, 7, 8, 9, 10, 11, 12, 13, 14, 15, 16, 17, 18, 19, 20, 21, 22, 23], "kicked_atoms": [70], "direction_of_the_kick": [0, 0, 1], "moves_of_over_0.2_Å_by_the_end_of_the_trial_at_5.304_eV": {"Si 36": [0.03, -0.19, 0.1], "H 38": [0.01, -0.18, 0.09], "H 39": [0.06, -0.24, 0.09], "Cl 55": [0.76, -0.65, -0.18], "Si 65": [-0.55, -0.17, 3.93], "H 68": [-1.28, 2.18, 3.34], "H 69": [-0.18, 0.04, 0.13], "Cl 70": [1.42, -2.4, 2.6], "Si 79": [0.16, -0.09, -0.2], "H 84": [0.62, -1.23, 1.06], "Cl 85": [0.5, 0.82, 2.21], "H 87": [0.15, -0.14, -0.13], "H 89": [0.4, 0.42, -0.1], "Cl 91": [-0.49, -0.19, -0.26]}}, "run_times": ["r²SCAN relaxation in VASP (92 atoms): 282 s on 32 vCPUs (AMD EPYC).", "single point in VASP (r²SCAN), 8 runs (88 to 92 atoms): 114 to 447 s each on 32 vCPUs (AMD EPYC, Intel Xeon).", "single points of a free atom or molecule in VASP, in several spin states (r²SCAN), 3 runs (1 to 4 atoms): 31 to 143 s each on 16 vCPUs (AMD EPYC, Intel Xeon).", "a leg of a r²SCAN trajectory in VASP, 20 runs (92 atoms): 1,611 to 4,796 s each on 32 vCPUs (AMD EPYC, Intel Xeon).", "single points in VASP (r²SCAN, r²SCAN+rVV10, PBEsol, RPBE), 2 runs (91 to 92 atoms): 120 to 255 s each on 32 vCPUs (AMD EPYC).", "single points of a free atom or molecule in VASP, in several spin states (r²SCAN, r²SCAN+rVV10, PBEsol, RPBE) (1 atoms): 41 s on 16 vCPUs (AMD EPYC).", "r²SCAN single point in VASP, with Bader's charges by critic2 (92 atoms): 174 s on 32 vCPUs (AMD EPYC).", "single points in VASP (r²SCAN, HSE06), 2 runs (91 to 92 atoms): 1,211 to 2,186 s each on 32 vCPUs (AMD EPYC).", "single points of a free atom or molecule in VASP, in several spin states (r²SCAN, HSE06) (1 atoms): 42 s on 16 vCPUs (Intel Xeon)."]}